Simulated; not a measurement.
{"formula": "Pb3ZrTi2O9", "space_group": "Cm", "property": "lattice thermal conductivity", "of": {"temperature_K": 300}, "method": {"name": "the phonons' Boltzmann equation by relaxation times, with three-phonon and isotope scattering, and wave-like tunnelling between branches, on forces from r²SCAN", "program": "The DFT code and phono3py 4.13, with our own scripts for the force constants", "known_error": "In our tests near 300 K, some in PBEsol, crystals that were too anharmonic for this method or had imaginary modes came out at 0.3 to 4 times the measured value."}, "notes": ["Zr and Ti are ordered here on sites with like surroundings, over which a real sample may mix them at random. The conductivity is the ordered model's. Scattering by disorder is left out, so the disordered alloy's may be several times lower, above all where it mixes unlike masses.", "An element's sites are numbered in the order in which the structure lists them.", "Wavevectors q are in the reciprocal axes of the conventional cell.", "The vibrations are calculated without spin–orbit coupling, which can shift them with such heavy atoms.", "The remaining notes are on the crystal's structure and ground state.", "The gap in r²SCAN is typically 20 to 30% too narrow, by our tests."], "caution": "Some of these results are doubtful; see the notes after them.", "structure": {"cell": {"a": 10.277, "b": 5.603, "c": 7.035, "beta": 85.87}, "sites": [["Pb", "2a", 0, 0, 0], ["Pb", "2a", 0.3346, 0, 0.3257], ["Pb", "2a", 0.6577, 0, 0.6918], ["Zr", "2a", 0.976, 0, 0.4957], ["Ti", "2a", 0.3055, 0, 0.8242], ["Ti", "2a", 0.6511, 0, 0.1651], ["O", "2a", 0.1192, 0, 0.6615], ["O", "2a", 0.4409, 0, -0.0332], ["O", "2a", 0.7878, 0, 0.3039], ["O", "4b", 0.0345, 0.2623, 0.297], ["O", "4b", 0.1962, 0.2527, -0.0254], ["O", "4b", 0.358, 0.2449, 0.6414]], "relaxed_in": "r²SCAN", "starting_structure": "a calculated one from the Materials Project"}, "values": {"conductivity_W_per_m_K": null}, "ground_state": {"method": "r²SCAN", "program": "dft", "energy_above_hull_meV_per_atom": 20, "magnetic_order": "none"}, "notes_on_the_results": {"notes": ["The conductivity isn't settled, since the fitted force constants give imaginary phonons, among them one of 12i cm⁻¹ at q = (1/3, 0, 0) (in the Brillouin zone of Cm), moving the atoms mostly along c, with 72% of its kinetic energy on Pb (35% on Pb2 and 20% on Pb1) and 12% on O, so the crystal may be unstable at 0 K in this method, though the error from the fit or the k-points can be as large in a soft mode.", "With the imaginary modes simply left out, phono3py gives 1.6 W/(m K) at 300 K, as a mean over directions, with principal values from 1.2 to 1.9. That is by relaxation times and tunnelling, and without four-phonon scattering. It may be far off, and counts as no value. In our test in DFT, five real crystals with modes of up to 110i cm⁻¹ came out at 0.3 to 1.9 times their measured conductivities.", "A separate calculation of its harmonic spectrum, by frozen waves, found no imaginary mode at its own wavevectors."]}, "run_times": {"this_property": ["Drawing of randomly displaced supercells: 3 s on 4 vCPUs (AMD EPYC).", "r²SCAN single point, 88 runs: from 9 s (60 atoms, 6 k-points) to 19 s (75 atoms, 6 k-points) on 16 vCPUs (AMD EPYC), summing to 19 min.", "r²SCAN single point, 58 runs: from 11 s (45 atoms, 2×2×2 k-mesh) to 31 s (45 atoms, 9 k-points) on 4 vCPUs (AMD EPYC), summing to 21 min.", "r²SCAN DFPT permittivity and Born charges with their ground state (15 atoms, 48 k-points, further k-points of its own for the field's response): 21 s on 16 vCPUs (AMD EPYC).", "phono3py, harmonic phonons, after a fit of force constants to given forces (15 atoms, 490 q-points): 4.3 min on 16 vCPUs (AMD EPYC).", "phono3py, phonon Boltzmann transport by relaxation times with three-phonon scattering, after a fit of force constants to given forces (15 atoms, 490 q-points): 6.8 min on 16 vCPUs (AMD EPYC).", "Together these used 9.4 vCPU-hours."]}}